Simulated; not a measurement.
{"formula": "VRuIr2", "space_group": "P4/mmm", "property": "orbital make-up of the electronic states", "method": {"name": "r²SCAN, with Löwdin's projections of the states", "program": "our DFT code", "known_error": "In our tests on 61 crystals, our DFT code and VASP agreed within 0.05 eV on a centre and 1 point on a share nine times in ten, but another choice of orbitals often changes a share by 10 to 60% of itself, and typically moves a centre by 0.1 eV, or by 0.3 for an early metal's d and 0.7 for a metal's p."}, "notes": ["Our DFT code projects the states on free atoms' orbitals, made orthogonal by Löwdin's method, and our own script averages over energy, so counts and shares are approximate.", "A shell's centre is the mean energy of the middle 80% of its filled states, over all its element's atoms, and its marks are the means around their 10% and 90% points. Its count includes its share of the bonds, so a formally empty shell has one too.", "Energies are from the Fermi level, and states are counted down to −12 eV, or −17 for V 3d. A shell may have gaps between its marks, so its centre is a mean and needn't be a level. Weight in a distant band can pull a mark far out, and the centre too.", "Densities of states are of both spins, and are converged to about 5%, except beside narrow peaks and in dips. Those at the Fermi level are averaged over about 0.1 eV, so beside a steep edge they take in its tail.", "The rest of the states lies in shells that aren't named, such as most elements' outer s, or in no orbital, as between the atoms. Most metals' empty p shells aren't projected on, so their neighbours' counts and shares take in part of that weight.", "These states are calculated without spin–orbit coupling, which would split Ir 5d."], "values": {"filled_shells": {"V 3d": {"electrons_per_atom": 3.8, "centre_eV": -2.42, "lower_mark_eV": -5.6, "upper_mark_eV": -0.6}, "Ru 4d": {"electrons_per_atom": 7.2, "centre_eV": -2.98, "lower_mark_eV": -5.8, "upper_mark_eV": -0.6}, "Ir 5d": {"electrons_per_atom": 7.8, "centre_eV": -3.64, "lower_mark_eV": -6.0, "upper_mark_eV": -1.0}}, "states_at_the_fermi_level_per_eV_per_atom": 0.66, "mean_states_per_eV_per_atom_in_ranges_from_the_fermi_level": {"−1.5 to 0 eV": 1.07, "−0.3 to 0 eV": 0.76, "0 to 0.3 eV": 0.61, "0 to 1.5 eV": 0.94}, "shares_at_the_fermi_level_percent": {"Ir 5d": 41, "Ru 4d": 34, "V 3d": 16, "the rest": 9}, "states_at_the_fermi_level_per_eV_per_atom_of_its_element": {"V 3d": 0.44, "Ru 4d": 0.9, "Ir 5d": 0.55}}, "structure": {"cell": {"a": 3.798, "c": 3.795}, "sites": [["V", "1a", 0, 0, 0], ["Ru", "1c", 0.5, 0.5, 0], ["Ir", "2e", 0, 0.5, 0.5]], "relaxed_in": "r²SCAN", "starting_structure": "a calculated one from the Alexandria database"}, "ground_state": {"method": "r²SCAN", "program": "our DFT code", "energy_above_hull_meV_per_atom": 2, "magnetic_order": "none"}, "notes_on_the_results": {"notes": ["Within 1.5 eV of the Fermi level the density of states, per eV and atom and averaged over about 0.1 eV, is highest (1.38) at +1.05 eV. Within 1.5 eV of the Fermi level it is lowest (0.49) at +0.45 eV."]}, "run_times": {"this_property": ["Our DFT code, r²SCAN single point with density of states (4 atoms, 9×9×9 k-mesh, 17×17×17 k-mesh for the density of states): 21 s on 4 vCPUs (AMD EPYC)."]}}